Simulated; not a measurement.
{"formula": "Cs2TiO2S", "space_group": "Cmcm", "property": "Bader charges", "method": {"name": "r²SCAN, with Bader's analysis of the density", "program": "our DFT code", "known_error": "In our tests on over 100 crystals, our DFT code's and VASP's mean charges of an element differed by 0.01 e in the median, and by about 0.3 e at most, in perchlorates, where our DFT code's match a calculation with all the electrons."}, "notes": ["A Bader charge is not an oxidation state: in a salt it's usually smaller, and in an alloy it also counts how the atoms share the space.", "Our own script averages the atoms' charges, and gives any maximum of the density on a bond between two like atoms of a non-metal or metalloid to those atoms.", "The remaining notes are on the crystal's structure and ground state.", "The gap in r²SCAN is typically 20 to 30% too narrow, by our tests."], "structure": {"cell": {"a": 11.357, "b": 8.758, "c": 5.604}, "sites": [["Cs", "8g", 0.1733, 0.1615, 0.25], ["Ti", "4c", 0, 0.557, 0.25], ["O", "8e", 0.3907, 0, 0], ["S", "4c", 0, 0.82, 0.25]], "relaxed_in": "r²SCAN", "starting_structure": "a calculated one, made by putting other elements into a structure from the Materials Project or the Crystallography Open Database and relaxing it with the learned potential PET-OMat"}, "values": {"mean_charges_e": {"Cs": 0.81, "Ti": 2.15, "O": -1.26, "S": -1.26}, "mean_basin_volumes_Å3": {"Cs": 33.0, "Ti": 8.3, "O": 16.1, "S": 32.9}}, "ground_state": {"method": "r²SCAN", "program": "our DFT code", "energy_above_hull_meV_per_atom": 0, "magnetic_order": "none"}, "run_times": {"this_property": ["Our DFT code, r²SCAN single point with Bader charges (12 atoms, 160 k-points): 17 s on 4 vCPUs (AMD EPYC)."]}}